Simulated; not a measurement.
{"formula": "CaPd2Zn2", "space_group": "I4/mmm", "property": "plasma frequency and Fermi velocity", "method": {"name": "r²SCAN", "program": "The DFT code and BoltzTraP2 26.3.1", "known_error": "In our tests on 28 metals, its plasma frequencies missed the measured ones by 13% in the median and were mostly too high, most of all in the magnets Fe and FeSn, at 1.7 and 2.6 times the measured."}, "notes": ["BoltzTraP2 interpolated the bands from 210 irreducible k-points. The sums over the Fermi surface are at 300 K, without spin–orbit coupling. The plasma frequency is Drude's, unscreened. All electrons are taken to have one mean free path λ, which isn't calculated. Correlations that make electrons heavier are left out."], "structure": {"cell": {"a": 4.219, "c": 10.285}, "sites": [["Ca", "2a", 0, 0, 0], ["Pd", "4d", 0, 0.5, 0.25], ["Zn", "4e", 0, 0, 0.3808]], "relaxed_in": "r²SCAN", "starting_structure": "a calculated one from the Alexandria database"}, "values": {"plasma_frequency_eV": 4.85, "rms_fermi_velocity_1e5_m_per_s": 6.43, "resistivity_times_mean_free_path_1e-16_ohm_m2": 15.5, "lowest_plasma_frequency_eV": 4.62, "highest_plasma_frequency_eV": 5.29, "resistivity_times_mean_free_path_along_best_axis_1e-16_ohm_m2": 13.2, "resistivity_times_mean_free_path_along_worst_axis_1e-16_ohm_m2": 17.1}, "ground_state": {"method": "r²SCAN", "program": "dft", "energy_above_hull_meV_per_atom": 62, "magnetic_order": "none"}, "notes_on_the_results": {"notes": ["The plasma frequency is 4.62 eV in the ab plane and 5.29 along c, with a root mean square of 4.85. On their own k-mesh, these sums have 0.40 states per eV and atom at the Fermi level.", "The resistivity times λ is 17.1 × 10⁻¹⁶ Ω m² in the ab plane and 13.2 along c, with a harmonic mean of 15.5."]}, "run_times": {"this_property": ["r²SCAN single point with band energies, 3 runs (5 atoms, 512 k-points): from 16 s (bands at 89 k-points) to 33 s (bands at 320 k-points) on 4 vCPUs (Intel Xeon), summing to 65 s.", "BoltzTraP2, band interpolation and Boltzmann transport, 2 runs (5 atoms, 3 bands): 10 s (89 irreducible k-points) and 11 s (210 irreducible k-points) on 4 vCPUs (AMD EPYC).", "Together these used 5.7 vCPU-minutes."]}}